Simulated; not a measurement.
{"formula": "CrIrO4", "space_group": "Cmmm", "property": "plasma frequency and Fermi velocity", "method": {"name": "r²SCAN+U (U = 1 eV on Cr)", "program": "The DFT code and BoltzTraP2 26.3.1", "known_error": "In our tests on 28 metals, its plasma frequencies missed the measured ones by 13% in the median and were mostly too high, most of all in the magnets Fe and FeSn, at 1.7 and 2.6 times the measured."}, "notes": ["BoltzTraP2 interpolated the bands from 511 irreducible k-points. The sums over the Fermi surface are at 300 K, without spin–orbit coupling. The plasma frequency is Drude's, unscreened. All electrons are taken to have one mean free path λ, which isn't calculated. Correlations that make electrons heavier are left out.", "These figures depend on the U, and this method can leave a real Mott insulator metallic.", "These are the figures of the magnetic order that is given, and can change much with that order.", "The remaining notes are on the crystal's structure and ground state.", "The magnetic orders were compared without spin–orbit coupling, which is strong on Ir, and can change which is lowest.", "r²SCAN+U can choose the wrong magnetic order, or give one to a crystal that really has none."], "caution": "The crystal's structure or ground state is in some doubt; see the notes after the results.", "structure": {"cell": {"a": 6.291, "b": 6.351, "c": 3.068}, "sites": [["Cr", "2a", 0, 0, 0], ["Ir", "2c", 0.5, 0, 0.5], ["O", "4h", 0.1936, 0, 0.5], ["O", "4i", 0, 0.3057, 0]], "relaxed_in": "r²SCAN+U (U = 1 eV on Cr)", "starting_structure": "a calculated one from the Materials Project"}, "values": {"plasma_frequency_eV": 2.49, "rms_fermi_velocity_1e5_m_per_s": 2.55, "resistivity_times_mean_free_path_1e-16_ohm_m2": 21.8, "lowest_plasma_frequency_eV": 2.07, "highest_plasma_frequency_eV": 3.0, "resistivity_times_mean_free_path_along_best_axis_1e-16_ohm_m2": 16.7, "resistivity_times_mean_free_path_along_worst_axis_1e-16_ohm_m2": 27.1, "spin_polarisation_of_current_percent": -3}, "ground_state": {"method": "r²SCAN+U", "program": "dft", "energy_above_hull_meV_per_atom": 0, "magnetic_order": "ferrimagnetic", "kind_of_order_is_decided_in_this_method": false}, "notes_on_the_results": {"notes": ["The plasma frequency is 3.00 eV along c, 2.31 along a and 2.07 along b, with a root mean square of 2.49.", "The resistivity times λ is 16.7 × 10⁻¹⁶ Ω m² along c, 24.5 along a and 27.1 along b, with a harmonic mean of 21.8.", "The mean plasma frequency is 1.73 eV for the majority spin and 1.79 eV for the minority spin, which add in squares. In these sums the two spins have 0.19 and 0.18 states per eV and atom, with root-mean-square velocities of 2.48 and 2.62 × 10⁵ m/s. With one relaxation time, the current's spin polarisation is 3%, in favour of the minority spin.", "The remaining notes are on the crystal's structure and ground state.", "The magnetic order is undecided, since the lowest states are too close to rank with confidence.", "The crystal comes out as a metal with its U, which suits insulators: a U favours moments, and an order of charges or orbitals that would open a gap can be missed."]}, "run_times": {"this_property": ["r²SCAN+U single point with band energies, 3 runs (6 atoms, 1,440 k-points, spin-polarised): from 11 s (bands at 197 k-points) to 15 s (bands at 320 k-points) on 16 vCPUs (AMD EPYC), summing to 39 s.", "BoltzTraP2, band interpolation and Boltzmann transport, 2 runs (6 atoms): 3 s (5 bands, 197 irreducible k-points) and 4 s (6 bands, 511 irreducible k-points) on 4 vCPUs (AMD EPYC).", "Together these used 11 vCPU-minutes."]}}